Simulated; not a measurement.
{"formula": "C20H16N6O8S2", "space_group": "P-1", "property": "relaxed structure and formation energy", "method": {"name": "r²SCAN+rVV10", "program": "dft", "known_error": "On molecular and organic crystals with hydrogen in our tests, none with a Hubbard U, it put 14 formation energies 0.1 eV per atom below their measured enthalpies, and made volumes 5% too small, on average. Its competing phases and elements may have used any of our builds. Put on one zero, their energies agreed within 0.13 meV per atom in nine of ten, but about one magnetic run in fifty ended in another state."}, "notes": ["The hull is built from a list of measured and predicted phases of these elements, in the same method. Most of those were relaxed by a learned potential and then loosely by DFT, which in a few left the potential's cell as it was.", "The formation energy leaves out zero-point energy, which matters with so much hydrogen, and in our tests those of compounds rich in N–H bonds lay 0.06 to 0.19 eV per atom below their measured enthalpies.", "The cohesive energy is relative to free atoms, and not to free molecules.", "An organic compound can lie far above the hull and still keep, since its bonds change only over high barriers.", "The groups are judged by their atoms' distances, and leave out bonds to metals.", "A label such as C1 counts that element's sites, in the structure's order.", "The formation energy is relative to graphite, H₂ molecules, O₂ molecules, N₂ molecules and orthorhombic S₈.", "Our list of phases has no other structure of this formula, so none was compared."], "caution": "Some of these results are doubtful; see the notes after them.", "values": {"formation_energy_eV_per_atom": -0.217, "energy_above_hull_meV_per_atom": 316, "cohesive_energy_eV_per_atom": 5.01, "band_gap_eV": 1.46, "gap_is_direct": false, "least_direct_gap_eV": 1.47, "density_g_per_cm3": 1.74, "volume_Å3_per_atom": 9.75, "magnetic_order": "none", "covalent_groups_of_non_metals_per_formula_unit": {"C7H4NO4": 2, "C6H8N4S2": 1}, "dimensions_of_bonding": 0, "is_polar": false, "nearest_neighbours_Å": {"H–N": 1.02, "C–H": 1.08, "O–N": 1.23, "C–O": 1.26, "C–N": 1.31, "C–C": 1.36, "C–S": 1.73}, "neighbours": {"C1": "2 O at 1.26 Å (126° apart) and 1 C at 1.50 Å", "C2, C5, C7 and C8": "1 H at 1.08 Å and 2 C at 1.39 Å (C–C–C 118 to 121°)", "C3": "3 C (2 at 1.39 and 1 at 1.50 Å)", "C4 and C10": "2 C at 1.36 to 1.44 Å and 1 N at 1.39 to 1.45 Å", "C6": "2 N at 1.31 and 1.34 Å (123° apart) and 1 S at 1.73 Å", "C9": "1 H at 1.08 Å, 1 C at 1.36 Å and 1 S at 1.73 Å (C–C–S 111°)", "H1 and H4": "1 N at 1.04 to 1.07 Å, facing 1 O at 1.57 to 1.71 Å (N–H···O 175 to 177°)", "H2, H5, H6, H7 and H8": "1 C at 1.08 Å", "H3": "1 N at 1.02 Å, facing 1 O at 1.88 Å (N–H···O 145°)", "O1 and O3": "1 C at 1.26 Å", "O2 and O4": "1 N at 1.23 Å", "N1": "2 O at 1.23 Å (123° apart) and 1 C at 1.45 Å", "N2": "2 H at 1.02 and 1.04 Å (118° apart) and 1 C at 1.31 Å", "N3": "1 H at 1.07 Å and 2 C at 1.34 and 1.39 Å (C–N–C 114°)", "S": "2 C at 1.73 Å (91° apart)"}, "lowest_mixture_of_other_formulas": [{"formula": "(NH4)2SO4", "space_group": "Pna2_1", "share_of_atoms": 0.577, "formation_energy_eV_per_atom": -0.92, "structure_is_from": "the Materials Project"}, {"formula": "C", "share_of_atoms": 0.385}, {"formula": "N2", "space_group": "P4_2/mnm", "share_of_atoms": 0.038, "formation_energy_eV_per_atom": -0.047, "structure_is_from": "the Materials Project"}], "energy_above_that_mixture_meV_per_atom": 316}, "structure": {"cell": {"a": 6.44, "b": 7.251, "c": 12.274, "alpha": 74.91, "beta": 89.64, "gamma": 67.19}, "sites": [["C", "2i", 0.0011, 0.2223, 0.1979], ["C", "2i", 0.0374, 0.7287, 0.6077], ["C", "2i", 0.1184, 0.777, 0.6964], ["C", "2i", 0.1457, 0.7322, 0.5098], ["C", "2i", 0.3104, 0.8223, 0.6862], ["C", "2i", 0.3106, 0.239, 0.9238], ["C", "2i", 0.3411, 0.771, 0.4994], ["C", "2i", 0.4224, 0.8157, 0.5893], ["C", "2i", 0.413, 0.603, 0.1266], ["C", "2i", 0.4845, 0.437, 0.9666], ["H", "2i", 0.0833, 0.1425, 1.0079], ["H", "2i", 0.1064, 0.3133, 0.3833], ["H", "2i", 0.1597, 0.0556, 0.886], ["H", "2i", 0.2505, 0.3353, 0.0714], ["H", "2i", 0.2897, 0.5499, 0.1678], ["H", "2i", 0.374, 0.8603, 0.7552], ["H", "2i", 0.4237, 0.7696, 0.4224], ["H", "2i", 0.4286, 0.1496, 0.4173], ["O", "2i", 0.0535, 0.8549, 0.8721], ["O", "2i", 0.1448, 0.2987, 0.5823], ["O", "2i", 0.147, 0.3004, 0.1872], ["O", "2i", 0.154, 0.6808, 0.3316], ["N", "2i", 0.0459, 0.7012, 0.4136], ["N", "2i", 0.1744, 0.1405, 0.9376], ["N", "2i", 0.3315, 0.3449, 0.9948], ["S", "2i", 0.4873, 0.2476, 0.8173]], "relaxed_in": "r²SCAN+rVV10", "before_relaxation": {"source": "a measured one from the Crystallography Open Database", "space_group": "P-1", "cell": {"a": 6.567, "b": 7.454, "c": 12.301, "alpha": 74.75, "beta": 89.72, "gamma": 70.48}, "sites": [["C", "2i", 0.0007, 0.2205, 0.1972], ["C", "2i", 0.0339, 0.7346, 0.6081], ["C", "2i", 0.1164, 0.779, 0.6969], ["C", "2i", 0.1436, 0.7373, 0.5112], ["C", "2i", 0.3061, 0.8224, 0.688], ["C", "2i", 0.3101, 0.2415, 0.9254], ["C", "2i", 0.3348, 0.7732, 0.5027], ["C", "2i", 0.4164, 0.8163, 0.5919], ["C", "2i", 0.4211, 0.597, 0.1262], ["C", "2i", 0.4837, 0.4382, 0.9663], ["H", "2i", 0.0903, 0.1378, 0.9984], ["H", "2i", 0.0923, 0.2963, 0.3868], ["H", "2i", 0.1577, 0.0819, 0.8869], ["H", "2i", 0.2922, 0.3044, 0.0705], ["H", "2i", 0.3144, 0.5477, 0.1568], ["H", "2i", 0.3597, 0.8559, 0.7468], ["H", "2i", 0.4084, 0.7686, 0.4382], ["H", "2i", 0.4539, 0.1585, 0.4124], ["O", "2i", 0.0546, 0.853, 0.8721], ["O", "2i", 0.1375, 0.2992, 0.5836], ["O", "2i", 0.1468, 0.2977, 0.1861], ["O", "2i", 0.1563, 0.6804, 0.3348], ["N", "2i", 0.0467, 0.7036, 0.4147], ["N", "2i", 0.1759, 0.1415, 0.9388], ["N", "2i", 0.3309, 0.3447, 0.9956], ["S", "2i", 0.4798, 0.2552, 0.8183]]}}, "measured": ["Measured at 295 K: a = 6.567 Å, b = 7.454 Å, c = 12.301 Å, α = 74.75°, β = 89.72° and γ = 70.48° (Liu et al., Acta Crystallographica E, 2009; COD 2220975). The relaxed volume is 7.0% smaller. In the measured cell, the relaxed fractional coordinates put every atom but H within 0.07 Å of its measured place, and every H within 0.30 Å. A measured place of H is often rough, above all where it was found with X-rays, which hardly see H and put it too near the atom that it is bonded to."], "notes_on_the_results": {"notes": ["DFT reaches this structure both by itself and after a learned potential has taken the relaxation's first steps. No distortion of lower symmetry was looked for, except any that an order of spins or orbitals brings, so the crystal may be unstable against one.", "Its volume ends 7% smaller than in the measured structure from which it began. The calculation leaves out thermal and zero-point expansion.", "The strongest bonds, judged by their lengths, form separate C₆H₈N₄S₂ and C₇H₄O₄N groups, and the shortest contact between those is H–O at 1.57 Å. Between atoms other than H it is O–N at 2.64 Å.", "No moments survive from a start with parallel spins.", "The band gap is indirect, from the zone-boundary point k = (0, 0, 0.5) to a point near k = (−0.15, 0.15, 0.17). The least direct gap lies at Γ. Here k is in the reciprocal axes of the conventional cell.", "In our tests on crystals of molecules, so narrow a gap in r²SCAN+rVV10 was typically 25 to 40% narrower than HSE06's, which may itself be too narrow."]}, "run_times": {"relaxation_and_ground_state": ["The learned potential PET-MAD, first guess at the structure, which DFT may not use (52 atoms): 35 s on 4 vCPUs (AMD EPYC).", "r²SCAN+rVV10 single point, 2 runs (52 atoms, 18 k-points, spin-polarised): 10 to 11 s each on 16 vCPUs (AMD EPYC).", "r²SCAN+rVV10 relaxation, 5 runs (52 atoms): from 8 s (18 k-points, 2 steps) to 27 s (18 k-points, 15 steps) on 16 vCPUs (AMD EPYC), summing to 84 s.", "r²SCAN+rVV10 single point with band energies, 2 runs (52 atoms, 18 k-points): 12 s (bands at 30 k-points) and 23 s (bands at 88 k-points) on 16 vCPUs (AMD EPYC).", "Together these used 40 vCPU-minutes."]}}